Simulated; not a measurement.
{"formula": "SrAu3Si2", "space_group": "C2/m", "property": "orbital make-up of the electronic states", "method": {"name": "r²SCAN, with Löwdin's projections of the states", "program": "our DFT code", "known_error": "In our tests on 61 crystals, our DFT code and VASP agreed within 0.05 eV on a centre and 1 point on a share nine times in ten, but another choice of orbitals often changes a share by 10 to 60% of itself, and typically moves a centre by 0.1 eV, or by 0.3 for an early metal's d and 0.7 for a metal's p."}, "notes": ["Our DFT code projects the states on free atoms' orbitals, made orthogonal by Löwdin's method, and our own script averages over energy, so counts and shares are approximate.", "A shell's centre is the mean energy of the middle 80% of its filled states, over all its element's atoms, and its marks are the means around their 10% and 90% points. Its count includes its share of the bonds, so a formally empty shell has one too.", "Energies are from the Fermi level, and states are counted down to −12 eV, or −17 for Si 3p. A shell may have gaps between its marks, so its centre is a mean and needn't be a level. Weight in a distant band can pull a mark far out, and the centre too.", "Densities of states are of both spins, and are converged to about 5%, except beside narrow peaks and in dips. Those at the Fermi level are averaged over about 0.1 eV, so beside a steep edge they take in its tail.", "The rest of the states lies in shells that aren't named, such as most elements' outer s, or in no orbital, as between the atoms. Most metals' empty p shells aren't projected on, so their neighbours' counts and shares take in part of that weight.", "The empty d shell of Sr is projected on for the shares, and not for the counts.", "The d shell of Sr is wide enough to take in part of the neighbours' states, so its weight at the Fermi level can be too high.", "These states are calculated without spin–orbit coupling, which would split Au 5d."], "structure": {"cell": {"a": 16.042, "b": 4.295, "c": 7.659, "beta": 113.45}, "sites": [["Sr", "4i", 0.1562, 0, 0.0733], ["Au", "4i", 0.0361, 0, 0.3453], ["Au", "4i", 0.3188, 0, 0.6036], ["Au", "4i", 0.3851, 0, 0.2782], ["Si", "4i", 0.1778, 0, 0.6506], ["Si", "4i", 0.4864, 0, 0.8358]], "relaxed_in": "r²SCAN", "starting_structure": "a calculated one from the Alexandria database"}, "values": {"filled_shells": {"Au 5d": {"electrons_per_atom": 9.6, "centre_eV": -5.1, "lower_mark_eV": -6.6, "upper_mark_eV": -3.5}, "Si 3p": {"electrons_per_atom": 3.3, "centre_eV": -3.63, "lower_mark_eV": -7.0, "upper_mark_eV": -0.5}}, "states_at_the_fermi_level_per_eV_per_atom": 0.37, "mean_states_per_eV_per_atom_in_ranges_from_the_fermi_level": {"−1.5 to 0 eV": 0.4, "−0.3 to 0 eV": 0.38, "0 to 0.3 eV": 0.35, "0 to 1.5 eV": 0.26}, "shares_at_the_fermi_level_percent": {"Si 3p": 48, "Au 5d": 17, "Sr 4d": 16, "the rest": 19}, "states_at_the_fermi_level_per_eV_per_atom_of_its_element": {"Sr 4d": 0.35, "Au 5d": 0.13, "Si 3p": 0.52}}, "ground_state": {"method": "r²SCAN", "program": "our DFT code", "energy_above_hull_meV_per_atom": 78, "magnetic_order": "none"}, "notes_on_the_results": {"notes": ["Within 1.5 eV of the Fermi level the density of states, per eV and atom and averaged over about 0.1 eV, is highest (0.47) at −1.10 eV. Within 1.5 eV of the Fermi level it is lowest (0.19) at +1.45 eV."]}, "run_times": {"this_property": ["Our DFT code, r²SCAN single point with density of states, 2 runs (12 atoms, 405 k-points, 2,560-point k-mesh for the density of states): 60 s to 2.0 min each on 16 vCPUs.", "Of these, the runs added for the analysis of the shells (methods run: r²SCAN) used 32 vCPU-minutes.", "Of these, the runs added for the analysis of the Fermi level (methods run: r²SCAN) used 16 vCPU-minutes.", "A calculation may also rest on runs that weren't added for it."]}}